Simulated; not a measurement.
{"formula": "Sr2Au3GaSn4", "space_group": "P-4m2", "property": "Mössbauer parameters", "of": {"nucleus": "119Sn"}, "method": {"name": "r²SCAN", "program": "dft", "known_error": "In our tests its isomer shifts missed 27 measured ones by 0.12 mm/s on average, and its splittings were typically a quarter off, and too large for tin(II)."}, "notes": ["The parameters are for atoms at rest. Velocities are for the γ ray of 23.87 keV. The splitting has the sign of eQVzz, for the excited level's tabulated quadrupole moment Q of −132 mb (Stone, IAEA, INDC(NDS)-0833, 2021). A site's number counts its element's sites in the structure's order.", "The isomer shift is against CaSnO₃ or SnO₂, from the density at the nucleus by a straight line that is fitted to the measured shifts of 27 sites. How well it ranks similar crystals hasn't been tested.", "Spin–orbit coupling is left out, which can move the gradients at and beside Au and Sn. In our tests it moved some heavy elements' by next to nothing, and Bi's in Bi₂Se₃ by over half.", "The remaining notes are on the crystal's structure and ground state.", "r²SCAN puts grey tin, the reference for Sn, about 0.1 eV per atom too far below white tin, the metal (against the real difference in Mehl et al., arXiv:2010.07168). So a metal's formation energy can be about 0.1 eV too high for each Sn atom, as our fit to measured intermetallics also finds, with a wide scatter. That changes its energy above the hull only where elemental Sn is a competing phase."], "values": {"sites": {"Sn1": {"isomer_shift_mm_per_s": 2.2, "quadrupole_splitting_mm_per_s": 1.09, "Vzz_1e21_V_per_m2": -13.2, "asymmetry": 0, "Vzz_axis": "along c"}, "Sn2": {"isomer_shift_mm_per_s": 2.19, "quadrupole_splitting_mm_per_s": 1.11, "Vzz_1e21_V_per_m2": -13.4, "asymmetry": 0, "Vzz_axis": "along c"}, "Sn3": {"isomer_shift_mm_per_s": 1.85, "quadrupole_splitting_mm_per_s": -0.48, "Vzz_1e21_V_per_m2": 5.34, "asymmetry": 0.68, "Vzz_axis": "at right angles to c"}}, "mean_isomer_shift_mm_per_s": 2.02}, "structure": {"cell": {"a": 4.64, "c": 11.667}, "sites": [["Sr", "2g", 0, 0.5, 0.2453], ["Au", "1a", 0, 0, 0], ["Au", "2g", 0, 0.5, 0.6392], ["Ga", "1b", 0.5, 0.5, 0], ["Sn", "1c", 0.5, 0.5, 0.5], ["Sn", "1d", 0, 0, 0.5], ["Sn", "2g", 0, 0.5, 0.8684]], "relaxed_in": "r²SCAN", "starting_structure": "a calculated one from the Alexandria database"}, "ground_state": {"method": "r²SCAN", "program": "dft", "energy_above_hull_meV_per_atom": 7, "magnetic_order": "none"}, "notes_on_the_results": {"notes": ["By Löwdin's projections, Sn1's valence shell holds 1.53 s and 2.80 p electrons, of which the p orbital along the axis of Vzz holds 1.10 electrons, and the two across it 0.85 each on average; Sn2's valence shell holds 1.53 s and 2.80 p electrons, of which the p orbital along the axis of Vzz holds 1.10 electrons, and the two across it 0.85 each on average; Sn3's valence shell holds 1.34 s and 2.94 p electrons, of which the p orbital along the axis of Vzz holds 0.88 electrons, and the two across it 1.03 each on average. These counts move charge from anions to cations, so they compare only between sites with like neighbours, and to about 0.03 electron. In our tests such counts followed large changes of a gradient, but not always those of about 10%. In a few test crystals an s electron was worth about +3.6 mm/s of shift, and a p electron −0.4."]}, "run_times": {"this_property": ["r²SCAN single point with electric field gradients, 2 runs (10 atoms): 17 s (768 k-points) and 29 s (1,620 k-points) on 16 vCPUs (AMD EPYC).", "r²SCAN single point (10 atoms, 384 k-points): 42 s on 4 vCPUs (AMD EPYC).", "Together these used 15 vCPU-minutes."]}}